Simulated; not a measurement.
{"material": "amorphous Al₀.₉Tm₀.₁O₁.₅ on GaN", "family": "amorphous insulators on GaN and silicon carbide", "design": {"channel": "GaN", "host": "Al", "guest": "Tm", "share": 0.1, "nitrogen": 0}, "what": "one cell of amorphous Al₀.₉Tm₀.₁O₁.₅", "formula": "Al43Tm5O72", "method": "Quenched from the melt with the learned potential PET-MAD, which also gave the vibrations, and relaxed with its cell in r²SCAN (our DFT code). The gap with vibrations is from one snapshot, so its difference from the gap at rest is noisy. A gap is at Γ. It passes over one filled level for every 20 anions, and up to as many empty ones that are spread over fewer than ten atoms. Our DFT code is version 0.2.0, and VASP is version 6.6.1, in our patched build r10. PET-MAD gives forces in two ways, as the gradient of its energy and by a quicker direct prediction, which needn't agree with it. This cell was quenched with the gradient, and the glasses in the method's own check against measurements with the direct forces. The optical permittivity is from r²SCAN in VASP.", "check_against_measurements": {"summary": "Barriers for holes were compared with 18 photoemission values from three groups, mostly of simple oxides on GaN. A change of insulator within one group's values was 0.63 eV off, against 1.03 eV for predicting no change, but among the metal oxides alone it was hardly better than predicting no change. Barriers for electrons failed the same check (1.6 eV off, no better than no change), and oxynitrides, the interface's own dipole and the other properties are unchecked.", "properties": {"barrier for holes": {"bar": "missed, with an error in a change of 0.63 eV, where 0.5 was allowed and predicting no change gives 1.03", "least_change_taken_as_resolved": "0.65 eV"}}, "failed": {"barrier for electrons": "an error in a change of 1.63 eV, against a bar of 0.50 and 1.60 for predicting no change"}}, "known_limit": "Against 12 measured cases on GaN and SiC, ten of this method's conduction edges were within about 0.8 eV, as often high as low. MgO's was about 3 eV too low, and that of an oxide of Al and Ti 1.5 eV too high. So a change in the barrier for electrons between insulators was no better than predicting none. Where our DFT code holds a lanthanide's 4f shell in the core, it uses pslibrary's PAW files with an added f projector. That projector was set by agreement with VASP, so a repeat in VASP isn't wholly independent.", "caveats": ["The learned potential treated Tm as Lu. DFT has Tm with its 4f shell in the core, so the edges leave out any 4f levels.", "By our own rule, a cell is partly crystallised if its cations' strongest Bragg peak is over half a perfect crystal's. Glassy ones have 0.15 to 0.4 of it, and some lie between.", "The hybrid's gaps of these glasses can miss those of real films by about 2 eV either way. Silica's is 9.9 eV against a measured 8.9 (Afanas'ev and Stesmans, 2000), and MgO's barriers on GaN are 2.3 eV for holes and 0.1 for electrons, against a measured 1.2 and 2.8 (Supardan and colleagues, 2019)."], "quench_ps": 14.1, "partly_crystallised": false, "density_g_cm3": 3.638, "optical_permittivity_zz": 2.738, "gap_ev": {"r2scan": 4.518, "hse06": 5.592, "dielectric_dependent_pbe0": 7.483, "dielectric_dependent_pbe0_with_vibrations": 7.099}, "cations": {"Al": {"anions_around": 4.372, "median_bond_angstrom": 1.788}, "Tm": {"anions_around": 7.0, "median_bond_angstrom": 2.268}}, "largest_force_left_ev_angstrom": 0.01, "structure_from_learned_potential": {"lattice_angstrom": [[11.303, 0.0, 0.0], [0.0, 11.303, 0.0], [0.0, 0.0, 11.303]], "sites_fractional": [["Al", 0.5967, 0.5413, 0.6406], ["O", 0.2874, 0.8185, 0.8832], ["Al", 0.7032, 0.826, 0.2313], ["O", 0.4455, 0.7028, 0.4595], ["O", 0.8486, 0.8213, 0.3051], ["O", 0.8273, 0.692, 0.8528], ["O", 0.1272, 0.7025, 0.2034], ["Al", 0.3398, 0.6481, 0.5661], ["O", 0.4934, 0.1727, 0.8192], ["Al", 0.3655, 0.4448, 0.3239], ["O", 0.3157, 0.3772, 0.4544], ["Tm", 0.8371, 0.621, 0.6543], ["O", 0.3585, 0.6434, 0.0676], ["O", 0.4705, 0.3934, 0.9584], ["Al", 0.6457, 0.1212, 0.2156], ["O", 0.6511, 0.6646, 0.7148], ["O", 0.5064, 0.4908, 0.3602], ["O", 0.4765, 0.9277, 0.771], ["O", 0.6829, 0.9735, 0.184], ["O", 0.5968, 0.7955, 0.3412], ["O", 0.9049, 0.3463, 0.0209], ["O", 0.8885, 0.2944, 0.7729], ["O", 0.6689, 0.2905, 0.9371], ["O", 0.2037, 0.7511, 0.5223], ["O", 0.0258, 0.6521, 0.7155], ["Al", 0.0872, 0.6497, 0.5616], ["Al", 0.9733, 0.4304, 0.4545], ["O", 0.9044, 0.9404, 0.0588], ["Al", 0.9032, 0.8373, 0.4505], ["Al", 0.9368, 0.2424, 0.9087], ["Al", 0.9265, 0.0657, 0.5523], ["Tm", 0.7131, 0.2564, 0.7083], ["Al", 0.2197, 0.9632, 0.175], ["O", 0.4491, 0.5248, 0.6061], ["O", 0.3884, 0.7377, 0.6897], ["O", 0.0307, 0.522, 0.9126], ["Al", 0.9886, 0.3143, 0.6536], ["Al", 0.502, 0.8584, 0.4519], ["O", 0.3468, 0.1917, 0.0218], ["O", 0.8247, 0.1955, 0.5594], ["O", 0.6682, 0.0681, 0.6984], ["Al", 0.4363, 0.378, 0.5559], ["Al", 0.5487, 0.1655, 0.4604], ["O", 0.1523, 0.9742, 0.0337], ["Al", 0.2096, 0.9072, 0.5088], ["O", 0.3378, 0.3269, 0.6673], ["O", 0.2059, 0.3607, 0.9329], ["O", 0.9395, 0.1099, 0.3924], ["Al", 0.7715, 0.027, 0.0388], ["O", 0.0331, 0.9259, 0.4852], ["Al", 0.5769, 0.6388, 0.3885], ["O", 0.5292, 0.7251, 0.8875], ["O", 0.2854, 0.5712, 0.2808], ["O", 0.6755, 0.5621, 0.5067], ["Al", 0.6752, 0.9699, 0.5787], ["Al", 0.5763, 0.0343, 0.8213], ["Al", 0.162, 0.4734, 0.8345], ["Al", 0.4989, 0.2365, 0.9732], ["Al", 0.3725, 0.6849, 0.9174], ["Al", 0.3373, 0.0816, 0.4045], ["O", 0.5887, 0.8432, 0.5913], ["O", 0.4127, 0.1347, 0.557], ["Al", 0.5403, 0.7754, 0.7279], ["Al", 0.2075, 0.3886, 0.5824], ["Al", 0.9804, 0.6639, 0.8654], ["O", 0.5951, 0.0155, 0.4554], ["O", 0.6909, 0.6011, 0.2798], ["O", 0.0564, 0.5492, 0.4039], ["O", 0.083, 0.9392, 0.2473], ["O", 0.5357, 0.1851, 0.1228], ["O", 0.0627, 0.9554, 0.8349], ["O", 0.0747, 0.3257, 0.5127], ["O", 0.7199, 0.7406, 0.0919], ["O", 0.3226, 0.8532, 0.1904], ["O", 0.2132, 0.548, 0.5876], ["O", 0.2528, 0.1349, 0.791], ["O", 0.0729, 0.1714, 0.9419], ["O", 0.6502, 0.0003, 0.9461], ["Tm", 0.9652, 0.7841, 0.1494], ["Al", 0.0024, 0.0276, 0.9696], ["O", 0.6765, 0.5483, 0.9819], ["Al", 0.8294, 0.2159, 0.403], ["Al", 0.3866, 0.1961, 0.1855], ["Al", 0.335, 0.8725, 0.7453], ["O", 0.9357, 0.7061, 0.5212], ["O", 0.7135, 0.4122, 0.1628], ["Tm", 0.312, 0.4561, 0.0508], ["Al", 0.9897, 0.4759, 0.0577], ["O", 0.2825, 0.5673, 0.8668], ["O", 0.0259, 0.1298, 0.6546], ["O", 0.637, 0.4321, 0.7471], ["O", 0.0498, 0.7533, 0.9689], ["O", 0.1899, 0.0647, 0.4515], ["O", 0.8665, 0.1071, 0.9281], ["O", 0.3581, 0.3501, 0.2032], ["O", 0.8246, 0.9417, 0.5468], ["O", 0.2272, 0.9455, 0.6627], ["Al", 0.1261, 0.5613, 0.2669], ["Al", 0.7406, 0.5725, 0.1336], ["O", 0.8992, 0.5868, 0.1196], ["O", 0.1131, 0.4602, 0.1499], ["Al", 0.223, 0.2094, 0.9302], ["O", 0.5767, 0.3035, 0.54], ["Al", 0.0665, 0.0294, 0.3654], ["O", 0.1161, 0.3806, 0.7187], ["Al", 0.6092, 0.4349, 0.9027], ["Al", 0.3773, 0.1819, 0.7034], ["Al", 0.1482, 0.8607, 0.929], ["Al", 0.1318, 0.0507, 0.7332], ["O", 0.8661, 0.361, 0.3681], ["O", 0.6815, 0.2047, 0.3495], ["O", 0.4536, 0.1676, 0.3369], ["O", 0.3605, 0.928, 0.4454], ["O", 0.2797, 0.0921, 0.2398], ["Al", 0.6872, 0.6978, 0.9356], ["Tm", 0.6815, 0.4221, 0.3482], ["O", 0.9056, 0.4512, 0.5957], ["Al", 0.7607, 0.3035, 0.0677], ["Al", 0.2862, 0.708, 0.1898], ["O", 0.7709, 0.1643, 0.1303]]}, "structure_after_r2scan": {"lattice_angstrom": [[11.178, -0.044, -0.089], [-0.044, 11.509, -0.139], [-0.089, -0.139, 11.205]], "sites_fractional": [["Al", 0.5945, 0.5423, 0.6443], ["O", 0.2862, 0.8158, 0.8819], ["Al", 0.7023, 0.8324, 0.2311], ["O", 0.4474, 0.7008, 0.4589], ["O", 0.8476, 0.8259, 0.3063], ["O", 0.8279, 0.6851, 0.8557], ["O", 0.1248, 0.7024, 0.2098], ["Al", 0.3397, 0.647, 0.5633], ["O", 0.4931, 0.1749, 0.8173], ["Al", 0.3621, 0.4443, 0.3251], ["O", 0.3139, 0.3769, 0.4539], ["Tm", 0.8352, 0.6191, 0.6517], ["O", 0.3604, 0.6463, 0.0719], ["O", 0.4696, 0.3912, 0.9633], ["Al", 0.6446, 0.1215, 0.2146], ["O", 0.65, 0.6673, 0.7149], ["O", 0.5058, 0.4903, 0.359], ["O", 0.4773, 0.9269, 0.7723], ["O", 0.6827, 0.9762, 0.1843], ["O", 0.5971, 0.7923, 0.3388], ["O", 0.9074, 0.3446, 0.0221], ["O", 0.8898, 0.2951, 0.7735], ["O", 0.6699, 0.2925, 0.9362], ["O", 0.2046, 0.7489, 0.5203], ["O", 0.0273, 0.6499, 0.7153], ["Al", 0.0871, 0.6496, 0.5603], ["Al", 0.974, 0.4278, 0.4533], ["O", 0.9041, 0.9426, 0.0546], ["Al", 0.9029, 0.8376, 0.4538], ["Al", 0.9388, 0.2408, 0.9082], ["Al", 0.9228, 0.0708, 0.553], ["Tm", 0.71, 0.2599, 0.7094], ["Al", 0.2189, 0.9623, 0.1723], ["O", 0.4474, 0.5234, 0.6039], ["O", 0.39, 0.7375, 0.688], ["O", 0.0318, 0.5226, 0.9137], ["Al", 0.987, 0.3162, 0.6521], ["Al", 0.5023, 0.8547, 0.4507], ["O", 0.3461, 0.1904, 0.02], ["O", 0.8258, 0.2, 0.5582], ["O", 0.6681, 0.0724, 0.6981], ["Al", 0.4369, 0.3767, 0.5561], ["Al", 0.5512, 0.1634, 0.4606], ["O", 0.153, 0.9755, 0.0298], ["Al", 0.2096, 0.9031, 0.5059], ["O", 0.3388, 0.3268, 0.6669], ["O", 0.2063, 0.3621, 0.9334], ["O", 0.9382, 0.1053, 0.3927], ["Al", 0.773, 0.0303, 0.0381], ["O", 0.0369, 0.9205, 0.481], ["Al", 0.5787, 0.6371, 0.3886], ["O", 0.5305, 0.7278, 0.8908], ["O", 0.2852, 0.5704, 0.2808], ["O", 0.6771, 0.56, 0.5111], ["Al", 0.6757, 0.9713, 0.5793], ["Al", 0.5747, 0.0384, 0.8196], ["Al", 0.1637, 0.4738, 0.8367], ["Al", 0.4977, 0.2376, 0.9744], ["Al", 0.3732, 0.6871, 0.9215], ["Al", 0.3387, 0.077, 0.4028], ["O", 0.5916, 0.8447, 0.5921], ["O", 0.4138, 0.1337, 0.5551], ["Al", 0.5421, 0.778, 0.7292], ["Al", 0.2077, 0.391, 0.5826], ["Al", 0.9829, 0.6607, 0.8662], ["O", 0.5961, 0.015, 0.4546], ["O", 0.6934, 0.5963, 0.2841], ["O", 0.0529, 0.5485, 0.406], ["O", 0.0804, 0.9371, 0.2418], ["O", 0.536, 0.1887, 0.1234], ["O", 0.0608, 0.9549, 0.8302], ["O", 0.0741, 0.325, 0.5111], ["O", 0.7238, 0.7412, 0.0959], ["O", 0.3191, 0.8527, 0.1903], ["O", 0.213, 0.5484, 0.5851], ["O", 0.2513, 0.1388, 0.7865], ["O", 0.0747, 0.1707, 0.9424], ["O", 0.6476, 0.0074, 0.9466], ["Tm", 0.9635, 0.7881, 0.1483], ["Al", 0.0028, 0.0288, 0.9666], ["O", 0.6724, 0.5503, 0.986], ["Al", 0.8322, 0.2147, 0.3995], ["Al", 0.3843, 0.1962, 0.1856], ["Al", 0.3347, 0.8693, 0.7452], ["O", 0.933, 0.7082, 0.522], ["O", 0.7155, 0.4128, 0.1627], ["Tm", 0.312, 0.4604, 0.0563], ["Al", 0.9888, 0.4761, 0.057], ["O", 0.2856, 0.5668, 0.8692], ["O", 0.027, 0.13, 0.6549], ["O", 0.6344, 0.4352, 0.7502], ["O", 0.0514, 0.755, 0.9692], ["O", 0.1914, 0.0597, 0.4506], ["O", 0.8663, 0.1088, 0.9274], ["O", 0.354, 0.3475, 0.2042], ["O", 0.8269, 0.9449, 0.5494], ["O", 0.2283, 0.9432, 0.6622], ["Al", 0.123, 0.5636, 0.2686], ["Al", 0.7418, 0.5716, 0.1372], ["O", 0.9005, 0.5862, 0.1211], ["O", 0.1138, 0.4623, 0.1501], ["Al", 0.2232, 0.2134, 0.9271], ["O", 0.5772, 0.3028, 0.541], ["Al", 0.0647, 0.0239, 0.3645], ["O", 0.1167, 0.384, 0.7175], ["Al", 0.6074, 0.434, 0.9068], ["Al", 0.3756, 0.1838, 0.7002], ["Al", 0.1463, 0.8619, 0.9248], ["Al", 0.1321, 0.0481, 0.7305], ["O", 0.8688, 0.3557, 0.3629], ["O", 0.6811, 0.2036, 0.3508], ["O", 0.4541, 0.1644, 0.3359], ["O", 0.3613, 0.9248, 0.4427], ["O", 0.2786, 0.0905, 0.2372], ["Al", 0.6879, 0.6951, 0.9383], ["Tm", 0.6822, 0.4209, 0.3505], ["O", 0.9028, 0.4488, 0.5937], ["Al", 0.7628, 0.3022, 0.0699], ["Al", 0.2853, 0.7092, 0.1943], ["O", 0.7724, 0.1659, 0.1326]]}, "run_times": ["r²SCAN and HSE06 on the channel's crystal in our DFT code (4 atoms): 11 s on 16 vCPUs (Intel Xeon).", "melt and quench of the insulator on the channel with PET-MAD, 10 runs (302 atoms): 809 to 3,175 s each on 16 vCPUs (AMD EPYC, Intel Xeon).", "r²SCAN relaxation of the stack in our DFT code, 10 runs (392 atoms): 352 to 1,225 s each on 16 vCPUs (AMD EPYC, Intel Xeon).", "melt, quench and vibrations of the glass with PET-MAD, on its energy's gradient, 6 runs (120 atoms): 2,624 to 3,405 s each on 4 vCPUs (AMD EPYC, Intel Xeon).", "r²SCAN relaxation of the glass in our DFT code, 6 runs (120 atoms): 101 to 210 s each on 16 vCPUs (AMD EPYC, Intel Xeon).", "levels of the glass in our DFT code, once with HSE06 and twice with dielectric-dependent PBE0, 6 runs (120 atoms): 159 to 595 s each on 16 vCPUs (AMD EPYC, Intel Xeon)."]}